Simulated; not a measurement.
{"formula": "Sc3Ni2Si4", "space_group": "C2/m", "property": "optical response and colour of a metal", "method": {"name": "r²SCAN", "program": "dft", "known_error": "In our tests on 21 metals, its reflectance near 633 nm missed the measured one by 4 percentage points in the median, but by 19 to 28 in copper, TiN and AuAl₂, and in an earlier test by 38 in VN."}, "notes": ["The spectrum is that of independent particles, without local fields or spin–orbit coupling. The free electrons' damping isn't calculated, but taken as 0.1 eV. The transitions between bands are smeared by 0.1 eV, and their lifetimes, which would smooth peaks and dips, are left out.", "A reflectance is a flat surface's at normal incidence, and the colour is that of its mirror reflection in daylight. They and ε are means over polarisations. The film is free-standing and has that mean ε, and the sunlight is AM1.5G. The sphere is far smaller than the wavelength, and a value for a range is a mean over photon energy.", "The lowest plasmon is taken as the first energy at which ε₁ rises through zero with an ε₂ under 2, or under 5 if that zero is sharp. The strongest peak of energy loss can lie far higher. Over 8 eV ε₁ often grazes zero, so the plasmon can be many eV wide, and another zero could have counted. Its energy hasn't been tested against measurement."], "caution": "The crystal's structure or ground state is in some doubt; see the notes after the results.", "values": {"unscreened_plasma_energy_of_free_electrons_eV": 3.1, "least_unscreened_plasma_energy_over_polarisations_eV": 2.19, "polarisation_of_plasmon_and_onset": "in the direction in which the crystal conducts best", "lowest_plasmon_eV": 17.12, "interband_onset_eV": null, "reflectance_percent": {"450 nm": 44, "550 nm": 48, "633 nm": 49, "650 nm": 50}, "permittivity_at_633_nm": {"ε1": 3.1, "ε2": 19}, "interband_ε2": {"0.5 eV": 54, "0.75 eV": 32, "1 eV": 25, "1.25 eV": 23, "1.5 eV": 20, "2 eV": 18, "3 eV": 13, "5 eV": 9.9}, "colour_CIELAB": {"L*": 75, "a*": -1, "b*": 4, "C*": 4}, "sunlight_absorbed_by_an_opaque_piece_percent": 48, "daylight_through_a_10_nm_film_percent": 26, "width_of_hyperbolic_range_eV": 0.0, "absorption_of_a_small_sphere_in_water_um2_per_um3": {"400 to 700 nm": 15, "700 to 1350 nm": 5.7}, "mean_interband_ε2_from_800_to_2500_nm": 28}, "structure": {"cell": {"a": 9.91, "b": 3.899, "c": 7.517, "beta": 106.74}, "sites": [["Sc", "2a", 0, 0, 0], ["Sc", "4i", 0.3774, 0, 0.3062], ["Ni", "4i", 0.3099, 0, 0.6349], ["Si", "4i", 0.087, 0, 0.4068], ["Si", "4i", 0.2844, 0, 0.9262]], "relaxed_in": "r²SCAN", "starting_structure": "a calculated one from the Alexandria database"}, "ground_state": {"method": "r²SCAN", "program": "dft", "energy_above_hull_meV_per_atom": 24, "magnetic_order": "none"}, "notes_on_the_results": {"notes": ["The free electrons' plasma energy is 3.10 eV (3.5 at 7° from a, 3.5 along b and 2.2 nearly perpendicular to the ab plane). The plasmon is given for light polarised in the direction in which the crystal conducts best. That polarisation's ε₁ first rises through zero at 1.02 eV, but with an ε₂ of 26 that is too damped to count as a plasmon. The lowest zero that is sharp, or has little loss, is the plasmon at 17.12 eV.", "For light polarised in the direction in which the crystal conducts best, the ε₂ of the transitions between bands is already over 1 at 0.3 eV, the lowest energy that is looked at, so no onset is given. A clear window, in which it stays under 1 just above the plasmon, is looked for only where the plasmon lies under 5 eV.", "At 633 nm, by axis, ε is 0.88 + 17i at 3° from a, 3.6 + 27i nearly perpendicular to the ab plane and 4.8 + 14i along b. Depending on the polarisation, the reflectance runs from 43 to 58%, a contrast of 14 points by the unrounded values.", "The absorption of a small sphere of it in water has no strong, clear peak between 0.5 and 5 eV, but rises to 47 μm² per μm³ by 5 eV. The sphere's plasmon needs ε₁ near −3.5 and a small ε₂.", "From 0.62 eV to 1.72 eV, ε₁ is negative for one polarisation and positive for another, and that is the widest of several such stretches. But to count as hyperbolic it has to be larger in size than ε₂ in both, and no such range is 0.05 eV wide. Within that stretch it comes nearest at 0.79 eV, where ε is −11 + 38i along b and 6.7 + 24i perpendicular to the ab plane.", "The remaining notes are on the crystal's structure and ground state.", "The crystal lies 24 meV per atom above another structure of this formula, one from the Materials Project in space group Pnma."]}, "run_times": {"this_property": ["r²SCAN single point with independent-particle optics (9 atoms, 480 k-points, 240-point k-mesh for the optics, 112 bands, k·p interpolation between the k-points): 1.8 min on 4 vCPUs (Intel Xeon)."]}}